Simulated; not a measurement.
{"formula": "Sc2PtSn", "space_group": "P4/mmm", "property": "optical response and colour of a metal", "method": {"name": "r²SCAN", "program": "dft", "known_error": "In our tests on 21 metals, its reflectance near 633 nm missed the measured one by 4 percentage points in the median, but by 19 to 28 in copper, TiN and AuAl₂, and in an earlier test by 38 in VN."}, "notes": ["The spectrum is that of independent particles, without local fields or spin–orbit coupling. The free electrons' damping isn't calculated, but taken as 0.1 eV. The transitions between bands are smeared by 0.1 eV, and their lifetimes, which would smooth peaks and dips, are left out.", "A reflectance is a flat surface's at normal incidence, and the colour is that of its mirror reflection in daylight. They and ε are means over polarisations. The film is free-standing and has that mean ε, and the sunlight is AM1.5G. The sphere is far smaller than the wavelength, and a value for a range is a mean over photon energy.", "The lowest plasmon is taken as the first energy at which ε₁ rises through zero with an ε₂ under 2, or under 5 if that zero is sharp. The strongest peak of energy loss can lie far higher. Over 8 eV ε₁ often grazes zero, so the plasmon can be many eV wide, and another zero could have counted. Its energy hasn't been tested against measurement."], "caution": "The crystal's structure or ground state is in some doubt; see the notes after the results.", "structure": {"cell": {"a": 3.292, "c": 7.489}, "sites": [["Sc", "2g", 0, 0, 0.2171], ["Pt", "1c", 0.5, 0.5, 0], ["Sn", "1d", 0.5, 0.5, 0.5]], "relaxed_in": "r²SCAN", "starting_structure": "a calculated one from the Alexandria database"}, "values": {"unscreened_plasma_energy_of_free_electrons_eV": 4.69, "least_unscreened_plasma_energy_over_polarisations_eV": 4.51, "polarisation_of_plasmon_and_onset": "none, as they are those of the mean ε", "lowest_plasmon_eV": 13.42, "interband_onset_eV": null, "reflectance_percent": {"450 nm": 46, "550 nm": 52, "633 nm": 56, "650 nm": 57}, "permittivity_at_633_nm": {"ε1": -3.8, "ε2": 17}, "interband_ε2": {"0.5 eV": 29, "0.75 eV": 33, "1 eV": 29, "1.25 eV": 34, "1.5 eV": 29, "2 eV": 16, "3 eV": 12, "5 eV": 13}, "plasmonic_quality_−ε1/ε2_at_633_nm": 0.22, "colour_CIELAB": {"L*": 77, "a*": 1, "b*": 6, "C*": 6}, "sunlight_absorbed_by_an_opaque_piece_percent": 42, "daylight_through_a_10_nm_film_percent": 28, "width_of_hyperbolic_range_eV": 0.0, "absorption_of_a_small_sphere_in_water_um2_per_um3": {"400 to 700 nm": 17, "700 to 1350 nm": 4.9}, "mean_interband_ε2_from_800_to_2500_nm": 31}, "ground_state": {"method": "r²SCAN", "program": "dft", "energy_above_hull_meV_per_atom": 117, "magnetic_order": "none"}, "notes_on_the_results": {"notes": ["The free electrons' plasma energy is 4.69 eV (4.8 across c and 4.5 along c). The mean ε₁ first rises through zero at 1.04 eV, but with an ε₂ of 31 that is too damped to count as a plasmon. The lowest zero that is sharp, or has little loss, is the plasmon at 13.42 eV.", "Up to 8 eV, the mean ε₂ of the transitions between bands has local peaks of 35 at 1.3 eV and 15 at 4.6 eV. It is already over 1 at 0.3 eV, the lowest energy that is looked at, so no onset is given. A clear window, in which it stays under 1 just above the plasmon, is looked for only where the plasmon lies under 5 eV.", "At 633 nm, depending on the polarisation, it reflects 55% across c and 58% along c, a contrast of 3 points.", "The absorption of a small sphere of it in water has no strong, clear peak between 0.5 and 5 eV, but rises to 43 μm² per μm³ by 5 eV. The sphere's plasmon needs ε₁ near −3.5 and a small ε₂.", "From 2.57 eV to 3.49 eV, ε₁ is negative for one polarisation and positive for another, and that is the widest of several such stretches. But to count as hyperbolic it has to be larger in size than ε₂ in both, and no such range is 0.05 eV wide. Within that stretch it comes nearest at 2.67 eV, where ε is −1.3 + 14i across c and 0.95 + 10i along c.", "The remaining notes are on the crystal's structure and ground state.", "The crystal lies 117 meV per atom above another structure of this formula, one from Alexandria in space group P2_1/m."]}, "run_times": {"this_property": ["r²SCAN single point with independent-particle optics (4 atoms, 726 k-points, 363-point k-mesh for the optics, 68 bands, k·p interpolation between the k-points): 85 s on 4 vCPUs (Intel Xeon)."]}}